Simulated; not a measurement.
{"formula": "Zr9Pd11", "space_group": "I4/m", "property": "plasma frequency and Fermi velocity", "method": {"name": "r²SCAN", "program": "The DFT code and BoltzTraP2 26.3.1", "known_error": "In our tests on 28 metals, its plasma frequencies missed the measured ones by 13% in the median and were mostly too high, most of all in the magnets Fe and FeSn, at 1.7 and 2.6 times the measured."}, "notes": ["BoltzTraP2 interpolated the bands from 1760 irreducible k-points. The sums over the Fermi surface are at 300 K, without spin–orbit coupling. The plasma frequency is Drude's, unscreened. All electrons are taken to have one mean free path λ, which isn't calculated. Correlations that make electrons heavier are left out."], "values": {"plasma_frequency_eV": 2.33, "rms_fermi_velocity_1e5_m_per_s": 2.32, "resistivity_times_mean_free_path_1e-16_ohm_m2": 22.3, "lowest_plasma_frequency_eV": 2.28, "highest_plasma_frequency_eV": 2.36, "resistivity_times_mean_free_path_along_best_axis_1e-16_ohm_m2": 21.9, "resistivity_times_mean_free_path_along_worst_axis_1e-16_ohm_m2": 23.1}, "structure": {"cell": {"a": 10.397, "c": 6.811}, "sites": [["Zr", "2a", 0, 0, 0], ["Zr", "8h", 0.0939, 0.3082, 0], ["Zr", "8h", 0.2452, 0.5835, 0], ["Pd", "2b", 0, 0, 0.5], ["Pd", "4d", 0, 0.5, 0.25], ["Pd", "16i", 0.1146, 0.7741, 0.2102]], "relaxed_in": "r²SCAN", "starting_structure": "a calculated one from the Materials Project"}, "ground_state": {"method": "r²SCAN", "program": "dft", "energy_above_hull_meV_per_atom": 59, "magnetic_order": "none"}, "notes_on_the_results": {"notes": ["The plasma frequency is 2.36 eV in the ab plane and 2.28 along c, with a root mean square of 2.33. On their own k-mesh, these sums have 0.71 states per eV and atom at the Fermi level.", "The resistivity times λ is 21.9 × 10⁻¹⁶ Ω m² in the ab plane and 23.1 along c, with a harmonic mean of 22.3."]}, "run_times": {"this_property": ["r²SCAN single point with band energies, 12 runs (20 atoms, 160 k-points): from 21 s (bands at 42 k-points) to 2.5 min (bands at 587 k-points) on 16 vCPUs, summing to 16 min.", "BoltzTraP2, band interpolation and Boltzmann transport, 5 runs (20 atoms, 11 bands): from 4 s (644 irreducible k-points) to 20 s (1,760 irreducible k-points) on 4 vCPUs, summing to 41 s.", "Together these used 4.2 vCPU-hours."]}}